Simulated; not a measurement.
{"formula": "Bi3SbS6", "space_group": "P2_1/m", "property": "Seebeck coefficient against doping and temperature", "of": {"carriers": "electrons"}, "method": {"name": "Boltzmann equation at a constant relaxation time, on r²SCAN's bands with spin–orbit coupling and without rVV10", "program": "The DFT code and BoltzTraP2 26.3.1", "known_error": "In our tests on 18 doped crystals with gaps under 1 eV in r²SCAN, it missed 76 measured coefficients by 24 μV/K in the median, and nine in ten by under 100. Our checks add no k-points between the lines that a note describes, so a value can occasionally be off by several times what they show, above all where many bands cross near an edge, as in a supercell."}, "notes": ["Each mass is that of one parabolic band with as many electrons and the same conductivity or Seebeck coefficient. Those are of the electrons alone, and count the undoped crystal's own among them.", "The values without an axis are for grains of all orientations side by side. In so low a symmetry the axes are the conductivity's principal ones, which are found anew at each doping and temperature.", "While one sign of carrier conducts, the coefficient depends on how the relaxation time changes with energy, and not on its length. The second set of values has scattering in proportion to the density of states, which in doped crystals missed measurements by more, nearly always falling short, and sometimes had the wrong sign.", "The highest power factor is sought among the dopings of 10¹⁷ to 10²¹ per cm³ that give the coefficient the carriers' own sign, and leave the Fermi level within 0.5 eV of the gap.", "Doping only moves the Fermi level in the static crystal's bands, which is crude at 10²¹ per cm³. Phonon drag and polarons are left out, and whether the crystal can be so doped or so heated isn't calculated.", "The remaining notes are on the crystal's structure and ground state.", "Without spin–orbit coupling, the gap in r²SCAN+rVV10 of a compound of Pb, Bi or Po can be far wider than the real one, as it is in PbTe and Bi₂Te₃.", "With spin–orbit coupling a gap in r²SCAN+rVV10 is usually too narrow, so it needn't be nearer the real one than the gap without."], "caution": "Some of these results are doubtful; see the notes after them.", "structure": {"cell": {"a": 11.704, "b": 3.963, "c": 11.736, "beta": 107.53}, "sites": [["Bi", "2e", 0.0379, 0.25, 0.335], ["Bi", "2e", 0.4245, 0.25, 0.8485], ["Bi", "2e", 0.6555, 0.25, 0.571], ["Sb", "2e", 0.8138, 0.25, 0.0152], ["S", "2e", 0.0436, 0.25, 0.8898], ["S", "2e", 0.2293, 0.25, 0.2636], ["S", "2e", 0.3933, 0.25, 0.0678], ["S", "2e", 0.4298, 0.25, 0.6042], ["S", "2e", 0.7494, 0.25, 0.2005], ["S", "2e", 0.8746, 0.25, 0.5114]], "relaxed_in": "r²SCAN+rVV10", "starting_structure": "a calculated one from the Alexandria database"}, "values": {"net_doping_per_cm3": [1e+18, 1e+19, 1e+20, 1e+21], "seebeck_coefficient_microvolt_per_K": {"300 K": [-456, -263, -99, -31], "600 K": [-545, -349, -162, -46], "900 K": [-444, -396, -208, -64]}, "seebeck_coefficient_with_scattering_by_density_of_states_microvolt_per_K": {"300 K": [-387, -197, -52, -10], "600 K": [-485, -289, -110, -15], "900 K": [-485, -343, -156, -21]}, "seebeck_coefficient_by_axis_microvolt_per_K": {"best conducting": {"300 K": [-459, -266, -106, -26], "600 K": [-556, -360, -176, -45], "900 K": [-450, -408, -220, -65]}, "second": {"300 K": [-458, -264, -89, -37], "600 K": [-531, -333, -141, -39], "900 K": [-471, -376, -186, -46]}, "third": {"300 K": [-431, -239, -91, -61], "600 K": [-527, -331, -146, -95], "900 K": [-298, -380, -199, -120]}}, "conductivity_over_relaxation_time_1e18_per_ohm_m_s": {"300 K": [0.062, 0.61, 4.9, 20], "600 K": [0.046, 0.45, 3.9, 20], "900 K": [0.06, 0.35, 3.2, 19]}, "conductivity_over_relaxation_time_by_axis_1e18_per_ohm_m_s": {"best conducting": {"300 K": [0.1, 0.99, 8.2, 42], "600 K": [0.079, 0.77, 7.0, 41], "900 K": [0.11, 0.65, 6.0, 39]}, "second": {"300 K": [0.068, 0.67, 5.4, 16], "600 K": [0.047, 0.46, 3.9, 15], "900 K": [0.055, 0.34, 2.9, 13]}, "third": {"300 K": [0.017, 0.16, 1.1, 2.9], "600 K": [0.011, 0.1, 0.83, 3.3], "900 K": [0.015, 0.077, 0.66, 3.8]}}, "undoped_seebeck_coefficient_microvolt_per_K": {"600 K": -484, "900 K": -324}, "undoped_seebeck_coefficient_with_scattering_by_density_of_states_microvolt_per_K": {"600 K": -739, "900 K": -497}, "undoped_seebeck_coefficient_by_axis_microvolt_per_K": {"best conducting": {"600 K": -460, "900 K": -323}, "second": {"600 K": -613, "900 K": -409}, "third": {"600 K": -203, "900 K": -66}}, "undoped_conductivity_over_relaxation_time_1e18_per_ohm_m_s": {"600 K": 0.0014, "900 K": 0.041}, "undoped_conductivity_over_relaxation_time_by_axis_1e18_per_ohm_m_s": {"best conducting": {"600 K": 0.0025, "900 K": 0.076}, "second": {"600 K": 0.0013, "900 K": 0.036}, "third": {"600 K": 0.0004, "900 K": 0.012}}, "undoped_carriers_of_each_sign_per_cm3": {"600 K": 2.5e+16, "900 K": 9.3e+17}, "fermi_level_above_the_conduction_band_bottom_eV": {"300 K": [-0.07, -0.01, 0.08, 0.34], "600 K": [-0.21, -0.09, 0.05, 0.33], "900 K": [-0.34, -0.19, 0.0, 0.31]}, "conductivity_mass_in_electron_masses": {"300 K": [0.45, 0.46, 0.58, 1.4], "600 K": [0.62, 0.63, 0.73, 1.4], "900 K": [0.8, 0.8, 0.89, 1.5]}, "seebeck_mass_in_electron_masses": {"300 K": [0.75, 0.76, 0.76, 1.0], "600 K": [0.75, 0.75, 0.74, 0.78], "900 K": [0.75, 0.75, 0.74, 0.72]}, "highest_power_factor_over_relaxation_time_1e10_W_per_m_K2_s": {"300 K": 5.6, "600 K": 10, "900 K": 14}, "doping_at_that_power_factor_per_cm3": {"300 K": 4e+19, "600 K": 9e+19, "900 K": 2e+20}, "seebeck_coefficient_at_that_power_factor_microvolt_per_K": {"300 K": -153, "600 K": -174, "900 K": -176}, "gap_of_these_bands_eV": 0.91}, "ground_state": {"method": "r²SCAN+rVV10", "program": "dft", "energy_above_hull_meV_per_atom": 32, "magnetic_order": "none"}, "notes_on_the_results": {"notes": ["The undoped crystal's own electrons and holes change the coefficient by 10 μV/K or more up to 10¹⁸ per cm³ at 900 K, and the second set's often at heavier doping and lower temperature too. Those values hang on the gap, and on giving electrons and holes the same relaxation time. r²SCAN usually makes a gap too narrow. HSE06 gives these bands a gap of 1.19 eV.", "The bands have a gap of 0.91 eV, against a gap of 1.22 eV without spin–orbit coupling.", "Within 0.3 eV of their bottom, the conduction bands have minima at a point near k = (0.28, 0, −0.11) (2 valleys) and at Γ (one valley, 0.23 eV higher). Here k is in the reciprocal axes of the conventional cell. Valleys with a barrier of under 15 meV between them count as one. Where two bands cross, the interpolation can make the crossing look like a valley.", "The sums count the calculated bands' states within 1.2 eV of the band edges, with BoltzTraP2's limit on the Fermi function's argument (fd._FD_XMAX) set to 60. For the second set, our script finds the mean squared velocity at each energy in bins of 0.005 meV, on up to eight randomly shifted k-meshes.", "BoltzTraP2 interpolated the bands from 613 k-points that symmetry leaves distinct, and misses further points near the edges by about 1 meV. The crystal's lattice planes lie up to 11.2 Å apart, so each k-point near a band edge was put on a line of 12 across the zone, at right angles to those planes. As a check, the sums were repeated with lines of half as many, and with a Fourier series that is smoother from one line to the next, each time with other random shifts. That changes the given tables of Seebeck coefficients and conductivities by 2% or less, with a coefficient's size taken as at least 86 μV/K and at most 500.", "The undoped values hang on the gap, and the coefficient above all on the assumption that electrons and holes have the same relaxation time. At 600 K they hold only for a perfect crystal, since a real one's defects can outnumber so few carriers. At 300 K so few carriers cross the gap that they aren't given."]}, "run_times": {"this_property": ["r²SCAN single point (20 atoms, 18 k-points): 9 s on 4 vCPUs (AMD EPYC).", "r²SCAN single point (20 atoms, 84 k-points): 10 s on 16 vCPUs (AMD EPYC).", "r²SCAN single point with band energies, 3 runs (20 atoms, 18 k-points): from 8 s (bands at 26 k-points) to 19 s (bands at 72 k-points) on 16 vCPUs (AMD EPYC), summing to 37 s.", "r²SCAN+SOC single point with band energies, 3 runs (20 atoms, 18 k-points): from 25 s (bands at 28 k-points) to 2.1 min (bands at 152 k-points) on 16 vCPUs (AMD EPYC), summing to 4.3 min.", "r²SCAN+SOC single point with band energies, 2 runs (20 atoms, 18 k-points, bands at 174 k-points): 2.8 to 3.5 min each on 16 vCPUs (Intel Xeon).", "BoltzTraP2, band interpolation and Boltzmann transport, 3 runs (20 atoms, 17 bands): from 8 s (613 irreducible k-points) to 10 s (490 irreducible k-points) on 4 vCPUs (AMD EPYC), summing to 26 s.", "BoltzTraP2, band interpolation and search for valleys (20 atoms, 17 bands, 271 irreducible k-points): 2 s on 4 vCPUs (Intel Xeon).", "Together these used 3.1 vCPU-hours."]}}